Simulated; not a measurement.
{"formula": "Na5TcO6", "space_group": "C2/m", "property": "electric field gradients and quadrupole couplings", "method": {"name": "r²SCAN", "program": "dft", "known_error": "In our tests on 74 crystals, 83 quadrupole couplings of various elements lay typically 10% from the measured ones, and within 25% four times in five, though small ones can be far off."}, "notes": ["The gradients are for atoms at rest. Vzz is the tensor's principal value of largest size. A coupling is the size of eQVzz/h, for the isotope's tabulated quadrupole moment Q (Stone, IAEA, INDC(NDS)-0833, 2021). A site's number counts its element's sites in the structure's order.", "The remaining notes are on the crystal's structure and ground state.", "The gap in r²SCAN is typically 20 to 30% too narrow, by our tests."], "values": {"sites": {"Na1": {"Vzz_1e21_V_per_m2": 2.13, "asymmetry": 0.71, "Vzz_axis": "at 89° to its shortest bond (to O)", "isotope": "23Na", "quadrupole_coupling_size_MHz": 5.37, "highest_NQR_line_MHz": 2.9}, "Na2": {"Vzz_1e21_V_per_m2": -1.05, "asymmetry": 0.28, "Vzz_axis": "at 14° to its shortest bond (to O)", "isotope": "23Na", "quadrupole_coupling_size_MHz": 2.65, "highest_NQR_line_MHz": 1.34}, "Na3": {"Vzz_1e21_V_per_m2": 0.84, "asymmetry": 0.18, "Vzz_axis": "at 64° to its shortest bond (to O)", "isotope": "23Na", "quadrupole_coupling_size_MHz": 2.1, "highest_NQR_line_MHz": 1.06}, "Tc": {"Vzz_1e21_V_per_m2": -3.71, "asymmetry": 0.25, "isotope": "99Tc", "quadrupole_coupling_size_MHz": 11.6, "highest_NQR_line_MHz": 1.92}, "O1": {"Vzz_1e21_V_per_m2": 1.84, "asymmetry": 0.12, "isotope": "17O", "quadrupole_coupling_size_MHz": 1.14, "highest_NQR_line_MHz": 0.341}, "O2": {"Vzz_1e21_V_per_m2": 3.15, "asymmetry": 0.31, "isotope": "17O", "quadrupole_coupling_size_MHz": 1.95, "highest_NQR_line_MHz": 0.575}}}, "structure": {"cell": {"a": 5.623, "b": 9.654, "c": 5.55, "beta": 110.57}, "sites": [["Na", "2a", 0, 0, 0], ["Na", "4g", 0, 0.3273, 0], ["Na", "4h", 0, 0.1666, 0.5], ["Tc", "2d", 0, 0.5, 0.5], ["O", "4i", 0.2966, 0, 0.7049], ["O", "8j", 0.2095, 0.361, 0.714]], "relaxed_in": "r²SCAN", "starting_structure": "a calculated one from the Alexandria database"}, "ground_state": {"method": "r²SCAN", "program": "dft", "energy_above_hull_meV_per_atom": 0, "magnetic_order": "none"}, "run_times": {"this_property": ["r²SCAN single point with electric field gradients (12 atoms, 288 k-points): 13 s on 4 vCPUs (AMD EPYC)."]}}